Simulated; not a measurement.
{"formula": "CaO", "space_group": "Fm-3m", "property": "point defect", "of": {"defect": "O vacancy"}, "method": {"name": "DD-RSH-CAM supercell at one k-point, with the atoms held where r²SCAN left them after a search in PBEsol, and corrected for its size", "program": "VASP 6.6.1, with our DFT code for the band gap and the permittivities, and pydefect 0.10.1 for the correction", "known_error": "Seven anion vacancies' levels were 0.2 eV from measured ones on average."}, "notes": ["Charges from +2 to 0 were calculated, in a supercell of 54 atoms whose images lie 10.2 Å apart. There, at one mean-value k-point, away from Γ, VASP relaxed five defect structures with PBEsol, and then, with r²SCAN, the best at each charge that the defect held. A relaxation stops, often at its first step in the second functional, once it is predicted to gain under 4 meV more in the first or 8 meV in the second, and that gain is counted. One that runs out of steps may have up to 50 meV left. The size correction (after Kumagai and Oba) uses a static permittivity of 14.0.", "In our tests on nine oxides of Zn, Cd or main-group metals, DD-RSH-CAM's gap was always wider than the measured one, by 0.7 eV on average. So this gap may be too wide, and levels may lie nearer one edge or both than is given.", "The remaining notes are on the crystal's structure and ground state.", "The gap in r²SCAN is typically 20 to 30% too narrow, by our tests."], "caution": "Some of these results are doubtful; see the notes after them.", "values": {"host_band_gap_eV": 7.06, "stable_charges": [2, 1, 0], "further_charges_may_be_stable": true, "transition_levels": [{"charges": "+2/+1", "above_valence_band_eV": 3.08, "below_conduction_band_eV": 3.98}, {"charges": "+1/0", "above_valence_band_eV": 4.9, "below_conduction_band_eV": 2.17}]}, "structure": {"cell": {"a": 4.795}, "sites": [["Ca", "4a", 0, 0, 0], ["O", "4b", 0.5, 0.5, 0.5]], "relaxed_in": "r²SCAN", "starting_structure": "a measured one from the Crystallography Open Database"}, "ground_state": {"method": "r²SCAN", "program": "our DFT code", "energy_above_hull_meV_per_atom": 0, "magnetic_order": "none"}, "notes_on_the_results": {"notes": ["VASP then ran DD-RSH-CAM on three of the defect's structures and on the perfect cell, with the atoms held. Those are the states that were stable in r²SCAN or might become so, and the hybrid hasn't tested any other charge. The valence-band top is the perfect cell's highest level, moved by r²SCAN's step from its k-point to the true top, and the gap of 7.1 eV is DD-RSH-CAM's by our DFT code. DD-RSH-CAM's share of exact exchange falls from 100% at short range to 28% at long range, which is the inverse of the crystal's electronic permittivity, and is half way between at 0.3 Å.", "As the Fermi level rises through the gap, the defect's charge goes from +2 to +1, then 0. (+2/+1) lies 3.08 eV above the valence-band top and 3.98 eV below the conduction-band bottom. (+1/0) lies 4.90 eV above the valence-band top and 2.17 eV below the conduction-band bottom. No negative state was found to be stable in the gap.", "Counting from the valence-band top, the study from r²SCAN's energies, in HSE06's gap of 5.3 eV, has (+2/+1) at 2.12 eV; (+1/0) at 3.93 eV. That puts (+2/+1) 3.19 eV and (+1/0) 1.39 eV below HSE06's conduction-band bottom.", "At a charge of +2, its 6 nearest Ca (at first 2.40 Å away) move about 0.15 Å outwards. At a charge of +1, with one unpaired electron and 63% of the atoms' spin on six Ca, its 6 nearest Ca (at first 2.40 Å away) move about 0.1 Å outwards. At a charge of 0, its 6 nearest Ca (at first 2.40 Å away) move about 0.05 Å outwards.", "No run was made at a negative charge, since the search stops where PBEsol shows no level of the defect's own for more electrons, so such a state isn't ruled out."]}, "run_times": {"this_property": ["Our DFT code, r²SCAN DFPT permittivity and Born charges with their ground state (2 atoms, 7×7×7 k-mesh, 7×7×7 k-mesh for the density and further k-points of its own for the field's response): 5 s on 4 vCPUs (AMD EPYC).", "Our DFT code, RPA@r²SCAN dielectric matrix at one q-point with its ground state (2 atoms, 16 k-points, 247 empty bands, 150 eV screening cutoff): 2 s on 4 vCPUs (AMD EPYC).", "Our DFT code, DD-RSH-CAM single point (2 atoms, 6×6×6 k-mesh): 3 s on 16 vCPUs (Intel Xeon).", "Our DFT code, r²SCAN single point (2 atoms, 7×7×7 k-mesh): 4 s on 4 vCPUs (Intel Xeon).", "Our DFT code, HSE06 single point (2 atoms, 6×6×6 k-mesh): 2 s on 16 vCPUs (Intel Xeon).", "Our DFT code, r²SCAN single point with band energies (2 atoms, 9×9×9 k-mesh, bands at 4 k-points): 4 s on 4 vCPUs (Intel Xeon).", "Our DFT code, r²SCAN DFPT Γ-point phonons, permittivity and Born charges with their ground state (2 atoms, 7×7×7 k-mesh, 7×7×7 k-mesh for the density and further k-points of its own for the field's response): 7 s on 4 vCPUs (Intel Xeon).", "pydefect, finite-size charge corrections, 7 runs: 2 to 3 s each on 4 vCPUs, summing to 16 s.", "Its runs, timed or not, include those on the perfect crystal, and the semilocal search for the defect's structures."]}}